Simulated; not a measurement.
{"formula": "ReIn2H5", "space_group": "I4mm", "property": "refractive index and optical absorption", "method": {"name": "r²SCAN+rVV10 by independent particles, moved to HSE06's gap, without excitons, local fields, phonons or spin–orbit coupling", "program": "dft", "known_error": "In our tests on 54 crystals with direct gaps over 1.2 eV, it missed the refractive index measured below the gap by 3% on average, while Abbe numbers were about a quarter too high, and absorption near the edge was often only half the measured."}, "notes": ["Local fields would lower the index and the absorption most for light polarised perpendicular to its layers. In our tests on four layered semiconductors, that index less the one within the layers was 0.2 to 0.6 too high, so a large birefringence may be half the real one, and a small one many times too small or of the wrong sign. If p, d or f levels of Re form a band edge, spin–orbit coupling mixes them, which can shrink the spread between polarisations.", "The onsets share the error of HSE06's gap. In our tests on 150 semiconductors to which it gave 1 to 4 eV, HSE06 missed the measured gap by 0.3 eV on average, and was up to about 1 eV too narrow in ionic ones.", "The remaining notes are on the crystal's structure and ground state.", "The gap in r²SCAN+rVV10 is typically 20 to 30% too narrow, by our tests."], "caution": "Some of these results are doubtful; see the notes after them.", "structure": {"cell": {"a": 5.148, "c": 8.077}, "sites": [["Re", "2a", 0, 0, 0], ["In", "4b", 0, 0.5, 0.0861], ["H", "2a", 0, 0, 0.2066], ["H", "8c", 0.1899, 0.1899, 0.879]], "relaxed_in": "r²SCAN+rVV10", "starting_structure": "a calculated one from the Alexandria database"}, "values": {"refractive_index_at_long_wavelengths": 2.75, "electronic_permittivity": 7.55, "refractive_index_at_589_nm": 3.26, "refractive_index_at_589_nm_by_polarisation": {"across c": 3.55, "along c": 2.61}, "birefringence_at_long_wavelengths": 0.484, "birefringence_at_589_nm": 0.939, "abbe_number": null, "onset_of_direct_absorption_at_1_per_μm_eV": 2.12, "onset_above_band_gap_eV": 0.44, "onset_of_direct_absorption_at_10_per_μm_eV": 2.65, "direct_absorption_at_589_nm_per_μm": 0.7, "efficiency_of_an_ideal_solar_cell_0.5_μm_thick_by_direct_absorption_percent": 15.0}, "ground_state": {"method": "r²SCAN+rVV10", "program": "dft", "energy_above_hull_meV_per_atom": 45, "magnetic_order": "none"}, "notes_on_the_results": {"notes": ["Every transition is moved up by 0.40 eV, which makes the least direct gap 2.10 eV, as in HSE06. The band gap in HSE06 is 1.67 eV, and without phonons nothing is absorbed between the two.", "The transition across r²SCAN+rVV10's least direct gap, at Γ, is allowed: its Kane energy 2|p|²/m is 2.26 eV, as a mean over polarisations (3.4 across c and 0.00 along c). That is summed over the 2 transitions within about 0.03 eV of the lowest.", "Some polarisation reaches 1 per μm at 2.11 eV, and at 2.80 eV all of them do, a spread of 0.69 eV. By axis, it is first reached at 2.11 eV across c and 2.80 eV along c.", "Up to 9 eV, the mean ε₂, smoothed by 0.1 eV, has peaks of 9.8 at 3.1 eV, 7.0 at 4.7 eV, 8.7 at 5.7 eV and 9.0 at 6.4 eV.", "Light of 589 nm lies above the direct gap, so the index there is the real part of a complex one, which we haven't tested and which can change fast with the wavelength. The mean index rises by 0.4650 from 656 to 486 nm, for an Abbe number of 4.9, which doesn't count, since the crystal absorbs at or near those wavelengths.", "Sunlight (AM1.5G) offers 23.3 mA/cm² above the band gap of 1.67 eV, of which a film 500 nm thick on a mirror, with no reflection at its front, absorbs 12.0 by direct transitions. With only the radiative loss of a perfect absorber with that gap, a film's efficiency would be 15.0%. With so indirect a gap a real film also absorbs with a phonon's help, as silicon does, and could be far more efficient.", "Spin–orbit coupling, which is left out, narrows the least direct gap by 0.09 eV, and may move the onsets by as much."]}, "run_times": {"this_property": ["HSE06 single point with band energies (8 atoms, 128 k-points, bands at 1 k-point): 9 s on 16 vCPUs (Intel Xeon).", "r²SCAN+rVV10 single point with independent-particle optics (8 atoms, 144 k-points, 36-point k-mesh for the optics, 52 bands, k·p interpolation between the k-points): 22 s on 4 vCPUs (Intel Xeon).", "r²SCAN+rVV10 single point with independent-particle optics (8 atoms, 144 k-points, 1 k-point for the optics, 17 empty bands): 16 s on 4 vCPUs (Intel Xeon).", "Together these used 4.9 vCPU-minutes."]}}